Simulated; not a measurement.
{"formula": "ZnCO3", "space_group": "R-3c", "property": "point defect", "of": {"defect": "Al on Zn's site"}, "method": {"name": "r²SCAN supercell at one k-point, searched from several starting structures in PBEsol, corrected for its size, and set against HSE06's band edges", "program": "VASP 6.6.1, with our DFT code for the band edges and the permittivity, and pydefect 0.10.1 for the correction", "known_error": "Twenty donors' levels were 0.15 eV from measured ones on average, but the seven deeper than 0.1 eV were 0.4 off and the worst 1.4; formation energies were 0.5 eV off for Schottky and Frenkel pairs, nearly all in halides, and a like calculation of neutral oxygen vacancies was 0.8 eV off."}, "notes": ["Charges from +1 to −1 were calculated, in a supercell of 110 atoms whose images lie 10.3 Å apart. There, at one mean-value k-point, away from Γ, VASP relaxed nine defect structures with PBEsol, and then, with r²SCAN, the best at each charge that the defect held. A relaxation stops, often at its first step in the second functional, once it is predicted to gain under 4 meV more in the first or 8 meV in the second, and that gain is counted. One that runs out of steps may have up to 50 meV left. The size correction (after Kumagai and Oba) uses a static permittivity of 8.9 to 10.1 by axis.", "The remaining notes are on the crystal's structure and ground state.", "The gap in r²SCAN is typically 20 to 30% too narrow, by our tests."], "caution": "Some of these results are doubtful; see the notes after them.", "values": {"host_band_gap_eV": 5.83, "stable_charges": [1, 0], "further_charges_may_be_stable": true, "transition_levels": [{"charges": "+1/0", "above_valence_band_eV": null, "below_conduction_band_eV": null}], "formation_energy_with_fermi_level_at_valence_band_top_eV": {"+1": -2.5, "0": null}, "formation_energy_with_fermi_level_in_mid_gap_eV": 0.42, "growth_for_these_energies": {"favours_the_defect": "most", "chemical_potentials_from_elements_at_0_K_eV": {"Al": -5.2, "Zn": -1.73}, "in_equilibrium_with": ["elemental C", "solid CO₂ from the Materials Project", "solid Al₂O₃ from the Materials Project"]}, "unpaired_electrons": {"+1": 0, "0": 1}}, "structure": {"cell": {"a": 4.65, "c": 14.959}, "sites": [["Zn", "6b", 0, 0, 0], ["C", "6a", 0, 0, 0.25], ["O", "18e", 0.2763, 0, 0.25]], "relaxed_in": "r²SCAN", "starting_structure": "a measured one from the Crystallography Open Database"}, "ground_state": {"method": "r²SCAN", "program": "our DFT code", "energy_above_hull_meV_per_atom": 0, "magnetic_order": "none"}, "notes_on_the_results": {"notes": ["Aligned by the mean electrostatic potential, HSE06's valence-band top lies 0.97 eV below r²SCAN's, and its conduction-band bottom 0.48 eV above r²SCAN's, whose gap is 4.37 eV with the supercell's settings. Unless it is said below, a deep level stays put while those edges move, so its depth changes by that edge's shift.", "It isn't known whether the defect can turn negative.", "At a charge of +1, it has 6 O at 1.93 Å, where Zn had 6 O at 2.11 Å. At a charge of 0 the defect has the localised electron. 43% of its orbital is on one C, with 42% in all on three O nearby. The C's 3 bonds to O, of 1.28 to 1.31 Å, lengthen by 0.08 Å. The C moves 0.29 Å out of the plane of those three.", "The following capture's numbers are only for information, and aren't settled, since the energy of one of its two charges isn't. At a charge of 0 the defect can capture a hole from the valence-band top, which frees 4.71 eV. The atoms then move, by 2.4 amu^½ Å in mass-weighted distance, and give 2.18 eV to phonons, so the emission peaks at 2.54 eV. Of that relaxation, 0.39 eV is the correction for the cell's size, mostly for the ions' polarisation beyond it. The motion and its forces are only those within the cell. By the forces that set off that motion, the phonons' mean energy is 99 meV, and so the Huang–Rhys factor is 22. That makes the band 1.09 eV wide at half its height in the cold, and 1.12 eV at 300 K. The two states' parabolas cross 0.74 eV up, which is the classical barrier to capture without light. Any error in HSE06's gap passes into these energies.", "At a charge of −1 the extra electrons spread widely from each of the search's usual starting structures that settled in PBEsol, whose conduction band lies too low. So three distorted starting structures were relaxed again at a k-point where that band lies 0.26 eV higher. None gave a settled structure with those electrons localised in the gap. A DX centre isn't ruled out.", "At a charge of 0 the electron is loosely trapped. In our tests such ones came out up to 1.1 eV deeper than in HSE06, so that charge's energy and levels aren't settled.", "These numbers aren't settled, and are only for information. With the Fermi level at the valence-band top, the formation energy came out at 2.21 eV at a charge of 0. A localised carrier's energy is from an orbital of the distorted cell without it, and moves with its band edge from r²SCAN to HSE06. Counted from the valence-band top, the runs put the level (+1/0) at 4.71 eV.", "O₂ is taken as no richer than at 1000 K and 1 bar, and all else is at 0 K. With the Fermi level less than 2.50 eV above the valence-band top its energy is below zero, so it would form until it had pushed the Fermi level back.", "Only the nearest neighbours are listed, so longer bonds may be left out. HSE06 often makes so wide a gap too narrow, by a few tenths of an eV or, in the widest, by over 2 eV, so levels may lie further from one edge or both than is given, and one just inside the true gap may be missed. The edges' error also passes into the formation energies of charged states, and of those with a shallow or localised carrier.", "The remaining notes are on the crystal's structure and ground state.", "Learned potentials relaxed some other structures of this formula and put them higher, and DFT didn't calculate them, so one may still be lower."]}, "run_times": {"this_property": ["Our DFT code, r²SCAN single point (10 atoms, 100 k-points): 6 s on 4 vCPUs (AMD EPYC).", "Our DFT code, HSE06 single point with band energies (10 atoms, 4×4×4 k-mesh, bands at 2 k-points): 12 s on 16 vCPUs (AMD EPYC).", "Our DFT code, r²SCAN single point with band energies (10 atoms, 200 k-points, bands at 4 k-points): 6 s on 4 vCPUs (AMD EPYC).", "Our DFT code, r²SCAN DFPT Γ-point phonons, permittivity and Born charges with their ground state (10 atoms, 100 k-points, further k-points of its own for the field's response): 12 s on 16 vCPUs (AMD EPYC).", "pydefect, finite-size charge corrections, 11 runs: 2 to 4 s each on 4 vCPUs (AMD EPYC), summing to 24 s.", "Its runs, timed or not, include those on the perfect crystal, and any on an element, but not those behind its hull of competing phases."]}}